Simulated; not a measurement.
{"formula": "Sr2YBiCu2O7", "space_group": "Ima2", "property": "refractive index and optical absorption", "method": {"name": "r²SCAN by independent particles, moved to HSE06's gap, without excitons, local fields, phonons or spin–orbit coupling", "program": "dft", "known_error": "We have no test on magnets, and in our tests on 54 other crystals with direct gaps over 1.2 eV, it missed the refractive index measured below the gap by 3% on average."}, "notes": ["The onsets share the error of HSE06's gap. In our tests on nine magnetic oxides of copper, HSE06's gap was always wider than the measured one, by 1.4 eV on average.", "Coordinates of k are in the reciprocal axes of the conventional cell.", "The remaining notes are on the crystal's structure and ground state.", "r²SCAN binds monovalent Cu in oxides too weakly against divalent Cu and the metal, by about 0.1 eV for each Cu atom in our test against measurement. So it makes Cu₂O unstable against CuO and Cu, though the real one is stable.", "r²SCAN can choose the wrong magnetic order, or give one to a crystal that really has none."], "caution": "Some of these results are doubtful; see the notes after them.", "values": {"refractive_index_at_long_wavelengths": 2.37, "electronic_permittivity": 5.59, "refractive_index_at_589_nm": 2.76, "refractive_index_at_589_nm_by_polarisation": {"along a": 2.52, "along b": 2.89, "along c": 2.87}, "birefringence_at_long_wavelengths": 0.234, "birefringence_at_589_nm": 0.368, "abbe_number": null, "onset_of_direct_absorption_at_1_per_μm_eV": 2.19, "onset_above_band_gap_eV": 0.02, "onset_of_direct_absorption_at_10_per_μm_eV": 2.68, "direct_absorption_at_589_nm_per_μm": 0, "efficiency_of_an_ideal_solar_cell_0.5_μm_thick_by_direct_absorption_percent": 18.3}, "structure": {"cell": {"a": 24.893, "b": 5.384, "c": 5.352}, "sites": [["Sr", "8c", 0.1388, 0.0066, 0], ["Y", "4a", 0, 0, 0.0052], ["Bi", "4b", 0.25, 0.0093, 0.5217], ["Cu", "8c", 0.0662, 0.5004, 0.0047], ["O", "4b", 0.25, 0.1014, 0.9205], ["O", "8c", 0.0587, 0.7499, 0.255], ["O", "8c", 0.0582, 0.25, 0.2549], ["O", "8c", 0.1594, 0.4902, 1.0107]], "relaxed_in": "r²SCAN", "starting_structure": "a calculated one from the Materials Project"}, "ground_state": {"method": "r²SCAN", "program": "dft", "energy_above_hull_meV_per_atom": 28, "magnetic_order": "antiferromagnetic"}, "notes_on_the_results": {"notes": ["Every transition is moved up by 1.44 eV, which makes the least direct gap 2.19 eV, as in HSE06. That is also its band gap, to within 0.02 eV.", "The transition across r²SCAN's least direct gap, at the zone-boundary point k = (0, 0.5, 0.5), is weak: its Kane energy 2|p|²/m is 0.09 eV, as a mean over polarisations (0.26 along a, 0.00 along b and 0.00 along c). No transition at that point up to 3.0 eV higher has a mean Kane energy of 1 eV.", "The polarisations' onsets lie close together: their spread, from where one reaches 1 per μm to where all do, is 0.07 eV.", "Up to 9 eV, the mean ε₂, smoothed by 0.1 eV, has peaks of 9.2 at 2.9 eV and 4.3 at 5.9 eV.", "The mean index rises by 0.4454 from 656 to 486 nm, for an Abbe number of 4.0, which doesn't count, since the crystal absorbs at or near those wavelengths.", "Sunlight (AM1.5G) offers 11.1 mA/cm² above the band gap of 2.17 eV, of which a film 500 nm thick on a mirror, with no reflection at its front, absorbs 10.6. With only the radiative loss of a perfect absorber with that gap, a film's efficiency would be 18.3%. That is as uncertain as the absorption near the edge.", "The shift exceeds the gap that it corrects, so the strength of the absorption near the edge is uncertain. Where that absorption is strong, the index is uncertain too, even at long wavelengths. In a magnet one shift for all transitions is crude, and those within an ion's own shell, which colour many such crystals, are missing. If p, d or f levels of Bi form a band edge, spin–orbit coupling mixes them, which can brighten a weak or forbidden transition, though not one that parity forbids.", "The remaining notes are on the crystal's structure and ground state.", "Without a U, the gap in r²SCAN of a compound with moments on an open d shell can be several times too narrow."]}, "run_times": {"this_property": ["HSE06 single point with band energies (26 atoms, 25 k-points, bands at 6 k-points, spin-polarised): 5.8 min on 16 vCPUs (Intel Xeon).", "r²SCAN single point with independent-particle optics (26 atoms, 100 k-points, 50-point k-mesh for the optics, 234 bands, k·p interpolation between the k-points, spin-polarised): 2.9 min on 16 vCPUs (Intel Xeon).", "r²SCAN single point with independent-particle optics (26 atoms, 100 k-points, 1 k-point for the optics, 64 empty bands, spin-polarised): 77 s on 16 vCPUs (AMD EPYC).", "Together these used 2.7 vCPU-hours."]}}